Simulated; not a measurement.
{"formula": "MnSn2SbTe5", "space_group": "Cmc2_1", "property": "refractive index and optical absorption", "method": {"name": "r²SCAN+rVV10 by independent particles, moved to HSE06's gap, without excitons, local fields, phonons or spin–orbit coupling", "program": "dft", "known_error": "In our test on PbTe, whose gap spin–orbit coupling nearly closes, this method falsely made it a solar cell of 28% efficiency."}, "notes": ["Spin–orbit coupling, which is left out, may change the gap and this spectrum.", "HSE06 can hold up moments and open a false gap in a compound that is really a metal, as many with one d electron or a mixed valence are.", "The onsets share the error of HSE06's gap. In our tests on 44 magnetic insulators of 3d metals, HSE06 missed the measured gap, mostly an edge of absorption, by 0.7 eV on average, and was usually too wide.", "The remaining notes are on the crystal's structure and ground state.", "r²SCAN+rVV10 can choose the wrong magnetic order, or give one to a crystal that really has none."], "caution": "Some of these results are doubtful; see the notes after them.", "values": {"refractive_index_at_long_wavelengths": 5.35, "electronic_permittivity": 28.7, "refractive_index_at_589_nm": 4.02, "refractive_index_at_589_nm_by_polarisation": {"along a": 3.72, "along b": 4.42, "along c": 4.11}, "birefringence_at_long_wavelengths": 0.8, "birefringence_at_589_nm": 0.696, "abbe_number": null, "onset_of_direct_absorption_at_1_per_μm_eV": 0.46, "onset_above_band_gap_eV": 0.34, "onset_of_direct_absorption_at_10_per_μm_eV": 0.74, "direct_absorption_at_589_nm_per_μm": 71, "efficiency_of_an_ideal_solar_cell_0.5_μm_thick_by_direct_absorption_percent": 0.3}, "structure": {"cell": {"a": 4.241, "b": 19.151, "c": 13.777}, "sites": [["Mn", "4a", 0, 0.0342, 0], ["Sn", "4a", 0, 0.3715, 0.0975], ["Sn", "4a", 0, 0.3886, 0.752], ["Sb", "4a", 0, 0.2835, 0.435], ["Te", "4a", 0, 0.0312, 0.6711], ["Te", "4a", 0, 0.0976, 0.424], ["Te", "4a", 0, 0.1569, 0.096], ["Te", "4a", 0, 0.2344, 0.7872], ["Te", "4a", 0, 0.4272, 0.3895]], "relaxed_in": "r²SCAN+rVV10", "starting_structure": "a calculated one from the Alexandria database"}, "ground_state": {"method": "r²SCAN+rVV10", "program": "dft", "energy_above_hull_meV_per_atom": 77, "magnetic_order": "antiferromagnetic"}, "notes_on_the_results": {"notes": ["Spin–orbit coupling takes much of r²SCAN+rVV10's gap, so this spectrum, which lacks it, may be far from the real one.", "Every transition is moved up by 0.07 eV, which makes the least direct gap 0.41 eV, as in HSE06. The band gap in HSE06 is 0.12 eV, and without phonons nothing is absorbed between the two.", "The transition across r²SCAN+rVV10's least direct gap is weak: its Kane energy 2|p|²/m is 0.16 eV, as a mean over polarisations (0.00 along a, 0.48 along b and 0.00 along c). The first transition at that point whose mean Kane energy is 1 eV or more lies 0.82 eV higher.", "Some polarisation reaches 1 per μm at 0.41 eV, and at 0.53 eV all of them do, a spread of 0.12 eV. By axis, it is first reached at 0.53 eV along a, 0.41 eV along b and 0.47 eV along c.", "Up to 7 eV, the mean ε₂, smoothed by 0.1 eV, has a peak of 31 at 1.8 eV.", "Light of 589 nm lies above the direct gap, so the index there is the real part of a complex one, which we haven't tested and which can change fast with the wavelength. The mean index doesn't rise from 656 nm to 486, where it is 4.80 and 3.44, so it has no Abbe number.", "Sunlight (AM1.5G) offers 69.0 mA/cm² above the band gap of 0.12 eV, of which a film 500 nm thick on a mirror, with no reflection at its front, absorbs 66.5 by direct transitions. With only the radiative loss of a perfect absorber with that gap, a film's efficiency would be 0.3%.", "In a magnet one shift for all transitions is crude, and those within an ion's own shell, which colour many such crystals, are missing. Its magnetic order, with its orbitals, has less symmetry than the given structure, and so adds to any difference between polarisations. Domains, or warmth, would average that part out. If p, d or f levels of Sb and Te form a band edge, spin–orbit coupling mixes them, which can brighten a weak or forbidden transition, though not one that parity forbids, and can shrink the spread between polarisations.", "The order of its spins splits polarisations that the given structure makes alike, so the spread of the onsets is unsure, and the birefringence may owe something to that order.", "The remaining notes are on the crystal's structure and ground state.", "Calculated moments can open a gap as narrow as this crystal's in one that is really a metal, as r²SCAN's do in TaSe₂, though a real gap may also be wider."]}, "run_times": {"this_property": ["HSE06 single point with band energies, 5 runs (36 atoms, 4 k-points, spin-polarised): from 3.5 min (bands at 6 k-points) to 9.4 min (bands at 11 k-points) on 32 vCPUs, summing to 31 min.", "PBEsol+U single point, 2 runs (36 atoms, 4 k-points, spin-polarised): 25 s each on 4 vCPUs (AMD EPYC).", "PBEsol+U search for the lowest filling of the orbitals (36 atoms, 4 k-points, spin-polarised, light settings): 2.5 min on 4 vCPUs (AMD EPYC).", "r²SCAN+rVV10 single point with independent-particle optics (36 atoms, 96 k-points, 490 bands, k·p interpolation between the k-points, spin-polarised): 7.2 min on 32 vCPUs (AMD EPYC).", "r²SCAN+rVV10 single point with independent-particle optics (36 atoms, 96 k-points, 1 k-point for the optics, 67 empty bands, spin-polarised): 14 min on 16 vCPUs (AMD EPYC).", "Together these used 25 vCPU-hours."]}}